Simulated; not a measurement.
{"molecule": "Ru(CO)3(NMe3)", "what": "The cross section and rate for the ionisation of tricarbonyl(trimethylamine)ruthenium by electrons, with its polarisability, in the gas", "formula": "C6H9NO3Ru", "ligands": {"CO": "carbonyl", "NMe3": "trimethylamine"}, "about": "Each species is calculated as one molecule in vacuum, in its lowest form found. Molecules are chosen to fill series, and some have never been made.", "series": ["The ions of M(CO)3(NMe3), in the gas", "The ions of Ru(CO)3L (L neutral), in the gas"], "method": {"structure": "The lowest form found of the neutral, a singlet, from starts that the learned potential OrbMol-v2 proposed. It was relaxed in ωB97X-D3(BJ), in PySCF.", "cross_section": "The binary-encounter-Bethe (BEB) model of Kim and Rudd (Phys. Rev. A 50, 3954), a formula with no fitted constant, on the binding and kinetic energies of Hartree–Fock orbitals from PySCF 2.15.1. Those are in def2-TZVP. The level with the largest share (99%) of the orbital that ωB97X-D3(BJ)'s ion lacks is moved to ωB97M-V's vertical ionisation energy, as is any that lies above that, and the others keep Hartree–Fock's energies, which are often too deep. The rates depend strongly on those levels, so they're rougher than the peak. It's the total over all the ions that a collision gives, but leaves out excitation followed by autoionisation. Orbitals of like energies are listed together. Atoms beyond Ne have that basis uncontracted, and SBKJC core potentials, after Huo and Kim (Chem. Phys. Lett. 319, 576). Ionisation from those cores is left out.", "on_G₀W₀'s_levels": "The same sum, on ωB97X-D3(BJ)'s orbitals in that basis, with their binding energies from PySCF's G₀W₀ (density-fitted, by analytic continuation), and with no level moved. Each estimates a band of the photoelectron spectrum, without spin–orbit coupling, though beyond about 20 eV a real band often breaks up into satellites. Levels that DFT puts deeper than 40 eV only keep DFT's energies, and are marked so. A level's make-up is Löwdin's, in the free atoms' orbitals.", "dipole_and_polarisability": "ωB97M-V without its VV10 term, in PySCF, with all electrons in x2c-TZVPPall and diffuse functions. The polarisability is the electronic part alone, from the dipole in small static fields."}, "checks_against_measurements": ["On 1 measured peak cross section of a transition metal's compound, BEB on Hartree–Fock's levels is off by 0.30 Å² (2.0%), but that is too few to judge. BEB on G₀W₀'s levels is off by 9.7%.", "The rates, and the cross sections away from the peak, aren't checked.", "On 23 measured first photoelectron bands of transition metals' compounds (mostly closed shells), G₀W₀ is off by a mean of 0.25 eV (2.6%) and at most 0.7 eV, which passes the limit of 5% that was set beforehand. Their deeper levels aren't checked.", "On 16 measured polarisabilities (of hydrides, halides, three metallocenes and OsO4), ωB97M-V is off by a mean of 0.31 Å³ (3.6%), which passes the limit of 6% that was set beforehand, as do its trends. It had no case like this one, so this counts as unchecked."], "doubts": ["Some of these results are doubtful; see the notes after them."], "vertical_ionisation_energy_eV": {"ωB97M-V": 7.31, "PBE0-D3(BJ)": 7.45, "r²SCAN-D4": 7.54, "B2GP-PLYP-D3(BJ)": 7.86}, "Hartree–Fock_orbitals_[binding_eV,kinetic_eV,electrons]": [[8.2, 54.9, 2, "moved to the ionisation energy"], [8.5, 56.4, 2], [9.6, 61.4, 2], [10.4, 61.2, 2], [12.2, 43.6, 2], [14.7, 35.8, 4], [15.1, 30.1, 2], [15.9, 29.9, 2], [15.9, 42.3, 4], [16.3, 52.2, 4], [16.7, 51.5, 6], [17.1, 50.4, 4], [17.5, 48.4, 2], [18.3, 31.4, 4], [19.1, 31.0, 2], [21.1, 69.3, 4], [21.5, 63.1, 2], [23.2, 38.6, 2], [26.9, 36.8, 4], [34.7, 46.4, 2], [40.1, 77.0, 6], [59.0, 59.3, 6], [86.4, 37.1, 2], [308.0, 436.1, 12], [425.1, 602.0, 2], [561.1, 794.4, 6]], "BEB_cross_section_Å²": {"8 eV": 0.129, "10 eV": 0.753, "12 eV": 1.69, "15 eV": 3.17, "20 eV": 7.1, "30 eV": 14.4, "50 eV": 21.1, "70 eV": 23.1, "100 eV": 23.2, "200 eV": 19.3, "500 eV": 11.8, "1000 eV": 7.26}, "its_peak": {"eV": 85, "Å²": 23.4}, "BEB_rate_coefficient_for_Maxwellian_electrons_m³_per_s": {"kT = 2 eV": {"value": 9.3e-16, "with_the_methods'_highest_and_lowest_ionisation_energies": [7.7e-16, 9.3e-16]}, "kT = 3 eV": {"value": 5.4e-15, "with_the_methods'_highest_and_lowest_ionisation_energies": [4.9e-15, 5.4e-15]}, "kT = 5 eV": {"value": 3e-14, "with_the_methods'_highest_and_lowest_ionisation_energies": [2.8e-14, 3e-14]}, "kT = 10 eV": {"value": 1.5e-13, "with_the_methods'_highest_and_lowest_ionisation_energies": [1.4e-13, 1.5e-13]}}, "on_G₀W₀'s_levels": {"G₀W₀_levels_[binding_eV,kinetic_eV,electrons,make-up]": [[7.4, 56.7, 4, "66% Ru 4d"], [8.2, 61.9, 2, "77% Ru 4d"], [9.1, 61.9, 2, "72% Ru 4d, 22% O 2p"], [11.1, 45.1, 2, "52% N 2p, 21% H 1s"], [13.8, 37.2, 4, "50% C 2p, 28% H 1s"], [13.9, 51.9, 2, "29% O 2p, 28% C 2p"], [14.2, 32.6, 2, "55% C 2p, 37% H 1s"], [14.5, 54.7, 2, "54% O 2p, 25% C 2p"], [14.9, 36.9, 4, "50% C 2p, 24% H 1s"], [14.9, 49.3, 8, "52% O 2p, 34% C 2p"], [15.2, 51.9, 6, "43% O 2p, 29% C 2p"], [17.0, 32.6, 4, "48% C 2p, 22% H 1s"], [17.4, 32.8, 2, "43% C 2p, 21% N 2p"], [18.0, 68.6, 4, "48% O 2p, 22% C 2s"], [18.3, 58.3, 2, "32% O 2p, 27% C 2s"], [20.9, 39.6, 2, "35% H 1s, 24% C 2s"], [23.9, 37.9, 4, "47% C 2s, 30% H 1s"], [29.8, 47.3, 2, "44% N 2s, 25% C 2s"], [33.6, 78.1, 6, "58% O 2s"], [52.3, 59.9, 6, "98% Ru 4p", "DFT's"], [75.8, 37.4, 2, "94% Ru 4s", "DFT's"], [281.6, 435.5, 12, "99% C 1s", "DFT's"], [394.2, 601.5, 2, "100% N 1s", "DFT's"], [524.4, 793.7, 6, "100% O 1s", "DFT's"]], "BEB_cross_section_Å²": {"8 eV": 0.216, "10 eV": 1.31, "12 eV": 2.54, "15 eV": 4.49, "20 eV": 9.97, "30 eV": 18.3, "50 eV": 25.5, "70 eV": 27.5, "100 eV": 27.3, "200 eV": 22.3, "500 eV": 13.5, "1000 eV": 8.25}, "its_peak": {"eV": 80, "Å²": 27.6}, "BEB_rate_coefficient_for_Maxwellian_electrons_m³_per_s": {"kT = 2 eV": 1.4e-15, "kT = 3 eV": 8e-15, "kT = 5 eV": 4.1e-14, "kT = 10 eV": 1.9e-13}, "agreement": "Its first level, at 7.38 eV, is within 1% of ωB97M-V's vertical ionisation energy without its spin–orbit shift. Its peak is 18% above that on Hartree–Fock's levels, and its rate at kT = 3 eV is 48% above theirs."}, "in_ωB97M-V": {"dipole_moment_D": 6.2, "mean_polarisability_Å³": 19.7}, "atoms_in_ωB97X-D3(BJ)_Å": "Ru 0.000 0.000 0.000; C -1.327 -1.201 -0.634; O -2.185 -1.750 -1.173; C 0.537 1.773 -0.419; O 0.688 2.834 -0.842; C 1.180 -0.647 -1.285; O 1.934 -1.065 -2.044; C -0.364 1.445 2.644; N -1.205 0.629 1.747; C -2.378 1.414 1.318; C -1.656 -0.569 2.484; H 0.544 0.885 2.906; H -0.913 1.698 3.570; H -0.069 2.371 2.135; H -2.043 2.305 0.770; H -2.978 1.726 2.193; H -3.001 0.807 0.648; H -2.182 -0.280 3.412; H -2.332 -1.159 1.854; H -0.786 -1.189 2.742", "notes_on_the_results": {"doubts": ["In B2GP-PLYP-D3(BJ), Ru(CO)3(NMe3)⁺ at the neutral's structure slid away from the electronic state that it started in."]}, "run_times": ["ωB97X-D3(BJ) relaxations of a neutral species, with its vibrations, and its single points in four functionals and with spin–orbit coupling, and its ions at that structure, its Hartree–Fock orbitals and its dipole in small fields, in PySCF (20 atoms): 1,430 s on 16 vCPUs (Intel Xeon).", "ωB97X-D3(BJ) single points of a neutral and its cation, with the neutral's Hartree–Fock orbitals and G0W0 levels, in PySCF (20 atoms): 346 s on 16 vCPUs (Intel Xeon)."]}